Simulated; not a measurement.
{"formula": "RbNaTaBr6", "space_group": "P-31c", "property": "magnetic ground state among collinear orders", "method": {"name": "r²SCAN+rVV10", "program": "dft", "known_error": "On insulators without a U in our tests, it told rightly whether a magnet has a net moment or is an antiferromagnet in 124 of 135, missed measured ordered moments by 0.4 μB on average, and gave an order to 9 of 22 that really have none. Its competing phases and elements may have used any of our builds. Put on one zero, their energies agreed within 0.13 meV per atom in nine of ten, but about one magnetic run in fifty ended in another state."}, "notes": ["The moments are spins alone, and a site's is that within a sphere whose radius is about 0.4 of its atom's shortest bond. That holds only a third to three quarters of a 4d or 5d ion's spin.", "The values with spin–orbit coupling rest on a further run, with no atom moved and the spins started along c. All the others leave it out.", "Without a U, the gap in r²SCAN+rVV10 of a compound with moments on an open d shell can be several times too narrow.", "The magnetic orders were compared without spin–orbit coupling, which is strong on Ta, and can change which is lowest."], "caution": "Some of these results are doubtful; see the notes after them.", "values": {"magnetic_order": "ferromagnetic", "kind_of_order_is_decided_in_this_method": false, "net_moment_μB_per_formula_unit": 1.0, "magnetisation_T": 0.037, "site_moments_μB": {"Ta": 0.62}, "with_spin_orbit": {"sizes_of_spin_moments_μB": {"Ta": 0.6}, "net_spin_moment_μB_per_formula_unit": 0.98}, "without_it_on_the_same_k_points": {"sizes_of_spin_moments_μB": {"Ta": 0.62}, "net_spin_moment_μB_per_formula_unit": 1.0}, "list_of_orders_from_another_structure_or_filling": [{"order": "spins opposed in half of the Ta–Ta pairs at 7.22 Å and all at 8.16 Å", "energy_meV_per_magnetic_atom": 0.0}, {"order": "spins opposed in half of the Ta–Ta pairs at 7.22 Å and half at 8.16 Å", "energy_meV_per_magnetic_atom": 0.0}, {"order": "parallel spins", "energy_meV_per_magnetic_atom": 0}, {"order": "spins opposed in half of the Ta–Ta pairs at 7.22 Å and none at 8.16 Å", "energy_meV_per_magnetic_atom": 0.2}, {"order": "spins opposed in all of the Ta–Ta pairs at 7.22 Å and none at 8.16 Å", "energy_meV_per_magnetic_atom": 1.7}]}, "structure": {"cell": {"a": 7.229, "c": 14.07}, "sites": [["Rb", "2b", 0, 0, 0], ["Na", "2c", "1/3", "2/3", 0.25], ["Ta", "2d", "2/3", "1/3", 0.25], ["Br", "12i", 0.0361, 0.3879, 0.6428]], "relaxed_in": "r²SCAN+rVV10", "starting_structure": "a calculated one from the Alexandria database"}, "ground_state": {"method": "r²SCAN+rVV10", "program": "dft", "energy_above_hull_meV_per_atom": 91}, "notes_on_the_results": {"notes": ["By their coarse meshes of k-points, the list's energies can be several meV off.", "The runs in the list of orders had another structure, spin state or filling of the orbitals than the ground state, so their energies don't measure the coupling of its spins.", "The magnetic order is undecided, since the lowest states are too close to rank with confidence. One of them has opposed spins and no net moment, and the values are for another. The spins lie 7.2 Å or more apart and hardly couple, so they would be paramagnetic at all but the lowest temperatures.", "This is the lowest state found from 16 collinear starts. The list's distances and energies, per Ta, are from rougher runs with fewer k-points, on one structure close to the final one. With the two compared states relaxed and with the full k-points, the best other state lies within 0.1 meV per Ta of it. In the rougher runs, an opposed order at 0.0 meV per Ta has a gap in r²SCAN+rVV10 that is 0.19 eV wider than parallel spins'. The list leaves out further states, from +0.5 up.", "Parallel spins gain 110 meV per Ta on leaving the crystal's symmetry, under which the electrons share a degenerate level's orbitals equally. That comes from filling some of those orbitals rather than others, together with the distortion, and mostly from the filling if the atoms hardly move.", "A distortion to a lower symmetry strains the crystal by up to 0.5% and shifts atoms by up to 0.04 Å, which is averaged out in the structure that is given. Before that averaging, Ta has 6 Br (2 at 2.56, 2 at 2.58 and 2 at 2.59 Å)."]}}